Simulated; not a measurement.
{"formula": "Ca2ZnF6", "space_group": "P2_1/c", "property": "band gap", "method": {"name": "HSE06, without phonons or spin–orbit coupling, but for the values that name the coupling", "program": "dft"}, "notes": ["Coordinates of k are in the reciprocal axes of the conventional cell."], "structure": {"cell": {"a": 5.456, "b": 5.793, "c": 8.961, "beta": 119.14}, "sites": [["Ca", "4e", 0.3095, 0.0907, 0.767], ["Zn", "2a", 0, 0, 0], ["F", "4e", 0.0593, 0.083, 0.2282], ["F", "4e", 0.2621, 0.7176, 0.0989], ["F", "4e", 0.355, 0.1728, 0.0538]], "relaxed_in": "r²SCAN", "starting_structure": "a calculated one from the Alexandria database"}, "values": {"band_gap_eV": 7.95, "gap_type": "indirect", "valence_top_at": "zone-boundary point k = (0.5, 0.5, −0.5)", "conduction_bottom_at": "Γ", "least_direct_gap_eV": 8.0, "least_direct_gap_at": "Γ", "band_gap_with_spin_orbit_eV": 7.95}, "ground_state": {"method": "r²SCAN", "program": "dft", "energy_above_hull_meV_per_atom": 76, "band_gap_eV": 6.25, "magnetic_order": "none"}, "notes_on_the_results": {"notes": ["Spin–orbit coupling doesn't change the gap in r²SCAN on this structure, and so is taken not to change HSE06's."], "on_the_method": {"known_error": "In our tests on 19 halides to which it gave over 6 eV, HSE06 was 2 eV narrower than the measured gap on average."}}, "run_times": {"this_property": ["HSE06 single point with band energies (18 atoms, 24 k-points, bands at 4 k-points): 15 s on 16 vCPUs (AMD EPYC).", "r²SCAN+SOC single point with band energies (18 atoms, 36 k-points, with a search for the band edges over many further k-points): 20 s on 16 vCPUs (AMD EPYC).", "Together these used 9.3 vCPU-minutes.", "Of these, the runs added for a study of the band edges with spin–orbit coupling (methods run: r²SCAN+SOC) used 5.3 vCPU-minutes.", "A calculation may also rest on runs that weren't added for it."]}}